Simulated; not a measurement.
{"formula": "Fe2O3", "space_group": "Pbcn", "property": "effective masses", "method": {"name": "r²SCAN+U without spin–orbit coupling or phonons, as the bare bands' conductivity masses, averaged over each edge's carriers at 300 K", "program": "The DFT code and BoltzTraP2 26.3.1", "known_error": "We have no test on magnets or on bands as narrow as its electrons', whose masses depend strongly on the functional and the U, and whose real carriers often hop as small polarons."}, "notes": ["A carrier's mass is the harmonic mean over directions.", "The distance to the next band is the least at one k-point, among the states within 0.1 eV of the edge.", "The moments are held in their order, which a real crystal may have lost at 300 K. Another order, even of nearly the same energy, can halve or double a heavy mass.", "These masses can depend strongly on the U, and with the same U two codes differed by a quarter in one of our tests. Real carriers in such a crystal may hop as small polarons, which are left out.", "Coordinates of k are in the reciprocal axes of the conventional cell.", "The remaining notes are on the crystal's structure and ground state.", "A real form can lie above another if it is made at high pressure or temperature. DFT can also misrank two forms, as r²SCAN puts rutile above anatase, and hcp Co above bcc.", "In our tests on oxides, the gap in r²SCAN with a U missed measured ones by 0.5 eV on average, and was about as often too wide as too narrow.", "r²SCAN+U can choose the wrong magnetic order, or give one to a crystal that really has none."], "values": {"electron_mass_mₑ": 6.4, "electron_masses_by_direction_mₑ": {"along c": 6.3, "along b": 6.3, "along a": 6.6}, "electron_density_of_states_mass_mₑ": 8.1, "effective_density_of_conduction_states_at_300_K_per_cm3": 5.8e+20, "conduction_bottom_at": "near k = (0.08, 0.32, 0)", "distance_to_the_next_conduction_band_of_its_spin_eV": 0.0, "hole_mass_mₑ": 2.0, "hole_masses_by_direction_mₑ": {"along c": 1.4, "along b": 2.1, "along a": 3.0}, "hole_density_of_states_mass_mₑ": 3.1, "effective_density_of_valence_states_at_300_K_per_cm3": 1.4e+20, "valence_top_at": "near k = (0.47, 0.5, 0.28)", "distance_to_the_next_valence_band_of_its_spin_eV": 0.02}, "structure": {"cell": {"a": 7.423, "b": 5.07, "c": 5.242}, "sites": [["Fe", "8d", 0.113, 0.2479, 0.0274], ["O", "4c", 0, 0.9527, 0.25], ["O", "8d", 0.1538, 0.393, 0.4001]], "relaxed_in": "r²SCAN+U (U = 2.5 eV on Fe)", "starting_structure": "a calculated one from the Materials Project"}, "ground_state": {"method": "r²SCAN+U", "program": "dft", "energy_above_hull_meV_per_atom": 58, "magnetic_order": "antiferromagnetic"}, "notes_on_the_results": {"notes": ["The remaining notes are on the crystal's structure and ground state.", "The crystal lies 58 meV per atom above another structure of this formula, a measured one (COD 2101167) in space group R-3c."]}, "run_times": {"this_property": ["r²SCAN+U single point with band energies, 6 runs (20 atoms, 200 k-points, spin-polarised): from 20 s (bands at 2 k-points) to 78 s (bands at 320 k-points) on 16 vCPUs, summing to 4.9 min.", "BoltzTraP2, band interpolation and Boltzmann transport (20 atoms, 24 bands, 591 irreducible k-points): 13 s on 4 vCPUs (Intel Xeon).", "Together these used 79 vCPU-minutes."]}}